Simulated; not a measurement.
{"material": "amorphous Sc₀.₈Nb₀.₂O₁.₂₄N₀.₃₁ on 4H-SiC", "family": "amorphous insulators on GaN and silicon carbide", "design": {"channel": "4H-SiC", "host": "Sc", "guest": "Nb", "share": 0.2, "nitrogen": 0.2}, "what": "one periodic stack of amorphous Sc₀.₈Nb₀.₂O₁.₂₄N₀.₃₁ and 4H-SiC(0001), with two interfaces", "formula": "Nb8Sc32C120H24N14O59Si120", "method": "Quenched from the melt with the learned potential PET-MAD, and partly relaxed in r²SCAN with the channel's inner planes held. The barriers use this stack's line-up, HSE06 edges for the channel, and dielectric-dependent PBE0 edges for the vibrating glass. The channel is two mirrored halves, whose backs are capped with hydrogen and face each other across a gap.", "check_against_measurements": {"summary": "Barriers for holes were compared with 18 photoemission values from three groups, mostly of simple oxides on GaN. A change of insulator within one group's values was 0.63 eV off, against 1.03 eV for predicting no change, but among the metal oxides alone it was hardly better than predicting no change. Barriers for electrons failed the same check (1.6 eV off, no better than no change), and oxynitrides, the interface's own dipole and the other properties are unchecked.", "properties": {"barrier for holes": {"bar": "missed, with an error in a change of 0.63 eV, where 0.5 was allowed and predicting no change gives 1.03", "least_change_taken_as_resolved": "0.65 eV"}}, "failed": {"barrier for electrons": "an error in a change of 1.63 eV, against a bar of 0.50 and 1.60 for predicting no change"}}, "known_limit": "Against 12 measured cases on GaN and SiC, ten of this method's conduction edges were within about 0.8 eV, as often high as low. MgO's was about 3 eV too low, and that of an oxide of Al and Ti 1.5 eV too high. So a change in the barrier for electrons between insulators was no better than predicting none.", "caveats": ["By our own rule, a cell is partly crystallised if its cations' strongest Bragg peak is over half a perfect crystal's. Glassy ones have 0.15 to 0.4 of it, and some lie between.", "The hybrid's gaps of these glasses can miss those of real films by about 2 eV either way. Silica's is 9.9 eV against a measured 8.9 (Afanas'ev and Stesmans, 2000), and MgO's barriers on GaN are 2.3 eV for holes and 0.1 for electrons, against a measured 1.2 and 2.8 (Supardan and colleagues, 2019)."], "quench_ps": 13.8, "partly_crystallised": false, "strongest_bragg_peak_of_the_cations": 0.262, "barriers_ev": {"electrons": -0.13, "holes": 1.531}, "r2scan_gap_at_one_k_point_ev": 1.774, "largest_force_left_ev_angstrom": 0.39, "structure_from_learned_potential": {"lattice_angstrom": [[9.228, 5.328, 0.0], [-9.228, 5.328, 0.0], [0.0, 0.0, 43.891]], "sites_fractional": [["Si", 0.007, 0.5034, 0.6249], ["Si", 0.1715, 0.8358, 0.6239], ["Si", 0.0017, 0.9989, 0.6253], ["Si", 0.169, 0.3336, 0.627], ["Si", 0.3365, 0.6678, 0.6228], ["Si", 0.3372, 0.1707, 0.6236], ["Si", 0.5031, 0.502, 0.6245], ["Si", 0.6667, 0.833, 0.6224], ["Si", 0.5047, 0.0036, 0.6252], ["Si", 0.6731, 0.3372, 0.6251], ["Si", 0.8351, 0.6671, 0.625], ["Si", 0.8379, 0.1686, 0.6263], ["C", 0.1702, 0.6693, 0.6095], ["C", 0.3367, 0.0028, 0.6105], ["C", 0.1674, 0.1674, 0.6109], ["C", 0.3344, 0.4986, 0.6104], ["C", 0.5016, 0.8357, 0.6094], ["C", 0.5051, 0.3366, 0.6103], ["C", 0.6687, 0.6668, 0.6097], ["C", 0.836, 0.0008, 0.6106], ["C", 0.6715, 0.1694, 0.6105], ["C", 0.839, 0.5025, 0.6105], ["C", 0.003, 0.8339, 0.6106], ["C", 0.0043, 0.335, 0.6112], ["Si", 0.1669, 0.6671, 0.5668], ["Si", 0.334, 0.0005, 0.5672], ["Si", 0.1663, 0.1669, 0.5675], ["Si", 0.333, 0.499, 0.5672], ["Si", 0.5002, 0.8341, 0.5667], ["Si", 0.5011, 0.334, 0.5672], ["Si", 0.6668, 0.6662, 0.5669], ["Si", 0.8339, 0.0005, 0.5673], ["Si", 0.6677, 0.1673, 0.5675], ["Si", 0.8344, 0.5001, 0.5674], ["Si", 0.0004, 0.8334, 0.5673], ["Si", 0.0007, 0.3336, 0.5678], ["C", 0.1667, 0.5, 0.5528], ["C", 0.3333, 0.8333, 0.5528], ["C", 0.1667, 1.0, 0.5528], ["C", 0.3333, 0.3333, 0.5528], ["C", 0.5, 0.6667, 0.5528], ["C", 0.5, 0.1667, 0.5528], ["C", 0.6667, 0.5, 0.5528], ["C", 0.8333, 0.8333, 0.5528], ["C", 0.6667, 1.0, 0.5528], ["C", 0.8333, 0.3333, 0.5528], ["C", 0.0, 0.6667, 0.5528], ["C", 0.0, 0.1667, 0.5528], ["Si", 0.1667, 0.5, 0.5096], ["Si", 0.3333, 0.8333, 0.5096], ["Si", 0.1667, 1.0, 0.5096], ["Si", 0.3333, 0.3333, 0.5096], ["Si", 0.5, 0.6667, 0.5096], ["Si", 0.5, 0.1667, 0.5096], ["Si", 0.6667, 0.5, 0.5096], ["Si", 0.8333, 0.8333, 0.5096], ["Si", 0.6667, 1.0, 0.5096], ["Si", 0.8333, 0.3333, 0.5096], ["Si", 0.0, 0.6667, 0.5096], ["Si", 0.0, 0.1667, 0.5096], ["C", 0.1667, 0.6667, 0.4953], ["C", 0.3333, 0.0, 0.4953], ["C", 0.1667, 0.1667, 0.4953], ["C", 0.3333, 0.5, 0.4953], ["C", 0.5, 0.8333, 0.4953], ["C", 0.5, 0.3333, 0.4953], ["C", 0.6667, 0.6667, 0.4953], ["C", 0.8333, 0.0, 0.4953], ["C", 0.6667, 0.1667, 0.4953], ["C", 0.8333, 0.5, 0.4953], ["C", 0.0, 0.8333, 0.4953], ["C", 0.0, 0.3333, 0.4953], ["Si", 0.1667, 0.6667, 0.4523], ["Si", 0.3333, 0.0, 0.4523], ["Si", 0.1667, 0.1667, 0.4523], ["Si", 0.3333, 0.5, 0.4523], ["Si", 0.5, 0.8333, 0.4523], ["Si", 0.5, 0.3333, 0.4523], ["Si", 0.6667, 0.6667, 0.4523], ["Si", 0.8333, 0.0, 0.4523], ["Si", 0.6667, 0.1667, 0.4523], ["Si", 0.8333, 0.5, 0.4523], ["Si", 0.0, 0.8333, 0.4523], ["Si", 0.0, 0.3333, 0.4523], ["C", 1.0, 0.5, 0.438], ["C", 0.1667, 0.8333, 0.438], ["C", 0.0, 0.0, 0.438], ["C", 0.1667, 0.3333, 0.438], ["C", 0.3333, 0.6667, 0.438], ["C", 0.3333, 0.1667, 0.438], ["C", 0.5, 0.5, 0.438], ["C", 0.6667, 0.8333, 0.438], ["C", 0.5, 1.0, 0.438], ["C", 0.6667, 0.3333, 0.438], ["C", 0.8333, 0.6667, 0.438], ["C", 0.8333, 0.1667, 0.438], ["Si", 1.0, 0.5, 0.3949], ["Si", 0.1667, 0.8333, 0.3949], ["Si", 0.0, 0.0, 0.3949], ["Si", 0.1667, 0.3333, 0.3949], ["Si", 0.3333, 0.6667, 0.3949], ["Si", 0.3333, 0.1667, 0.3949], ["Si", 0.5, 0.5, 0.3949], ["Si", 0.6667, 0.8333, 0.3949], ["Si", 0.5, 1.0, 0.3949], ["Si", 0.6667, 0.3333, 0.3949], ["Si", 0.8333, 0.6667, 0.3949], ["Si", 0.8333, 0.1667, 0.3949], ["C", 0.1667, 0.6667, 0.3805], ["C", 0.3333, 0.0, 0.3805], ["C", 0.1667, 0.1667, 0.3805], ["C", 0.3333, 0.5, 0.3805], ["C", 0.5, 0.8333, 0.3805], ["C", 0.5, 0.3333, 0.3805], ["C", 0.6667, 0.6667, 0.3805], ["C", 0.8333, 0.0, 0.3805], ["C", 0.6667, 0.1667, 0.3805], ["C", 0.8333, 0.5, 0.3805], ["C", 0.0, 0.8333, 0.3805], ["C", 0.0, 0.3333, 0.3805], ["H", 0.1667, 0.6667, 0.3562], ["H", 0.3333, 0.0, 0.3562], ["H", 0.1667, 0.1667, 0.3562], ["H", 0.3333, 0.5, 0.3562], ["H", 0.5, 0.8333, 0.3562], ["H", 0.5, 0.3333, 0.3562], ["H", 0.6667, 0.6667, 0.3562], ["H", 0.8333, 0.0, 0.3562], ["H", 0.6667, 0.1667, 0.3562], ["H", 0.8333, 0.5, 0.3562], ["H", 0.0, 0.8333, 0.3562], ["H", 0.0, 0.3333, 0.3562], ["Si", 1.0, 0.4995, 0.9959], ["Si", 0.1653, 0.8296, 0.0017], ["Si", 0.998, 0.0005, 0.0076], ["Si", 0.1641, 0.3388, 0.9963], ["Si", 0.3365, 0.6706, 0.0019], ["Si", 0.3297, 0.163, 0.9995], ["Si", 0.4985, 0.5012, 0.9992], ["Si", 0.6634, 0.8302, 0.9991], ["Si", 0.4946, 0.9986, 0.9982], ["Si", 0.6622, 0.3349, 0.9991], ["Si", 0.8296, 0.6641, 0.9988], ["Si", 0.8242, 0.1679, 0.9988], ["C", 0.1648, 0.6637, 0.0147], ["C", 0.3302, 0.999, 0.0145], ["C", 0.1653, 0.1697, 0.0132], ["C", 0.3313, 0.4995, 0.014], ["C", 0.5024, 0.8373, 0.0149], ["C", 0.4943, 0.3321, 0.0139], ["C", 0.6657, 0.6661, 0.0139], ["C", 0.8303, 0.0003, 0.0131], ["C", 0.6601, 0.166, 0.0145], ["C", 0.8336, 0.5006, 0.013], ["C", 0.9966, 0.8318, 0.0144], ["C", 0.9966, 0.3322, 0.0126], ["Si", 0.166, 0.6653, 0.0573], ["Si", 0.3341, 0.0002, 0.0573], ["Si", 0.1673, 0.1686, 0.0576], ["Si", 0.3327, 0.4996, 0.0569], ["Si", 0.5006, 0.8345, 0.0574], ["Si", 0.4994, 0.3331, 0.0569], ["Si", 0.6659, 0.6658, 0.057], ["Si", 0.832, 0.0003, 0.0577], ["Si", 0.6654, 0.1668, 0.057], ["Si", 0.8336, 0.4996, 0.0564], ["Si", 0.999, 0.8322, 0.0582], ["Si", 0.9996, 0.3342, 0.0561], ["C", 0.1667, 0.5, 0.0716], ["C", 0.3333, 0.8333, 0.0716], ["C", 0.1667, 1.0, 0.0716], ["C", 0.3333, 0.3333, 0.0716], ["C", 0.5, 0.6667, 0.0716], ["C", 0.5, 0.1667, 0.0716], ["C", 0.6667, 0.5, 0.0716], ["C", 0.8333, 0.8333, 0.0716], ["C", 0.6667, 1.0, 0.0716], ["C", 0.8333, 0.3333, 0.0716], ["C", 0.0, 0.6667, 0.0716], ["C", 0.0, 0.1667, 0.0716], ["Si", 0.1667, 0.5, 0.1147], ["Si", 0.3333, 0.8333, 0.1147], ["Si", 0.1667, 1.0, 0.1147], ["Si", 0.3333, 0.3333, 0.1147], ["Si", 0.5, 0.6667, 0.1147], ["Si", 0.5, 0.1667, 0.1147], ["Si", 0.6667, 0.5, 0.1147], ["Si", 0.8333, 0.8333, 0.1147], ["Si", 0.6667, 1.0, 0.1147], ["Si", 0.8333, 0.3333, 0.1147], ["Si", 0.0, 0.6667, 0.1147], ["Si", 0.0, 0.1667, 0.1147], ["C", 0.1667, 0.6667, 0.1291], ["C", 0.3333, 0.0, 0.1291], ["C", 0.1667, 0.1667, 0.1291], ["C", 0.3333, 0.5, 0.1291], ["C", 0.5, 0.8333, 0.1291], ["C", 0.5, 0.3333, 0.1291], ["C", 0.6667, 0.6667, 0.1291], ["C", 0.8333, 0.0, 0.1291], ["C", 0.6667, 0.1667, 0.1291], ["C", 0.8333, 0.5, 0.1291], ["C", 0.0, 0.8333, 0.1291], ["C", 0.0, 0.3333, 0.1291], ["Si", 0.1667, 0.6667, 0.1721], ["Si", 0.3333, 0.0, 0.1721], ["Si", 0.1667, 0.1667, 0.1721], ["Si", 0.3333, 0.5, 0.1721], ["Si", 0.5, 0.8333, 0.1721], ["Si", 0.5, 0.3333, 0.1721], ["Si", 0.6667, 0.6667, 0.1721], ["Si", 0.8333, 0.0, 0.1721], ["Si", 0.6667, 0.1667, 0.1721], ["Si", 0.8333, 0.5, 0.1721], ["Si", 0.0, 0.8333, 0.1721], ["Si", 0.0, 0.3333, 0.1721], ["C", 1.0, 0.5, 0.1863], ["C", 0.1667, 0.8333, 0.1863], ["C", 0.0, 0.0, 0.1863], ["C", 0.1667, 0.3333, 0.1863], ["C", 0.3333, 0.6667, 0.1863], ["C", 0.3333, 0.1667, 0.1863], ["C", 0.5, 0.5, 0.1863], ["C", 0.6667, 0.8333, 0.1863], ["C", 0.5, 1.0, 0.1863], ["C", 0.6667, 0.3333, 0.1863], ["C", 0.8333, 0.6667, 0.1863], ["C", 0.8333, 0.1667, 0.1863], ["Si", 1.0, 0.5, 0.2295], ["Si", 0.1667, 0.8333, 0.2295], ["Si", 0.0, 0.0, 0.2295], ["Si", 0.1667, 0.3333, 0.2295], ["Si", 0.3333, 0.6667, 0.2295], ["Si", 0.3333, 0.1667, 0.2295], ["Si", 0.5, 0.5, 0.2295], ["Si", 0.6667, 0.8333, 0.2295], ["Si", 0.5, 1.0, 0.2295], ["Si", 0.6667, 0.3333, 0.2295], ["Si", 0.8333, 0.6667, 0.2295], ["Si", 0.8333, 0.1667, 0.2295], ["C", 0.1667, 0.6667, 0.2438], ["C", 0.3333, 0.0, 0.2438], ["C", 0.1667, 0.1667, 0.2438], ["C", 0.3333, 0.5, 0.2438], ["C", 0.5, 0.8333, 0.2438], ["C", 0.5, 0.3333, 0.2438], ["C", 0.6667, 0.6667, 0.2438], ["C", 0.8333, 0.0, 0.2438], ["C", 0.6667, 0.1667, 0.2438], ["C", 0.8333, 0.5, 0.2438], ["C", 0.0, 0.8333, 0.2438], ["C", 0.0, 0.3333, 0.2438], ["H", 0.1667, 0.6667, 0.2682], ["H", 0.3333, 0.0, 0.2682], ["H", 0.1667, 0.1667, 0.2682], ["H", 0.3333, 0.5, 0.2682], ["H", 0.5, 0.8333, 0.2682], ["H", 0.5, 0.3333, 0.2682], ["H", 0.6667, 0.6667, 0.2682], ["H", 0.8333, 0.0, 0.2682], ["H", 0.6667, 0.1667, 0.2682], ["H", 0.8333, 0.5, 0.2682], ["H", 0.0, 0.8333, 0.2682], ["H", 0.0, 0.3333, 0.2682], ["Sc", 0.7656, 0.7959, 0.7544], ["O", 0.8284, 0.6625, 0.6618], ["O", 0.8332, 0.5697, 0.9006], ["O", 0.1787, 0.8361, 0.6623], ["O", 0.3024, 0.0378, 0.8359], ["Sc", 0.0926, 0.9137, 0.6958], ["Sc", 0.9371, 0.9212, 0.8909], ["O", 0.1536, 0.8213, 0.9653], ["O", 0.1953, 0.7343, 0.9099], ["O", 0.9153, 0.5533, 0.786], ["O", 0.5148, 0.4336, 0.9048], ["O", 0.8928, 0.2852, 0.8457], ["Sc", 0.2136, 0.6389, 0.8716], ["O", 0.0301, 0.6008, 0.8439], ["O", 0.944, 0.935, 0.7249], ["Sc", 0.9638, 0.2881, 0.9322], ["Sc", 0.5683, 0.9203, 0.7389], ["O", 0.5186, 0.6555, 0.8323], ["O", 0.6845, 0.0235, 0.7805], ["O", 0.5196, 0.4384, 0.7938], ["O", 0.722, 0.7719, 0.8989], ["O", 0.8271, 0.3535, 0.7146], ["Sc", 0.9362, 0.7119, 0.8239], ["Sc", 0.0749, 0.707, 0.753], ["N", 0.3889, 0.8291, 0.8398], ["Sc", 0.8051, 0.5255, 0.6949], ["O", 0.13, 0.5574, 0.7249], ["O", 0.22, 0.899, 0.7318], ["O", 0.0631, 0.8953, 0.9175], ["N", 0.3405, 0.6746, 0.6621], ["O", 0.0052, 0.6962, 0.7082], ["Sc", 0.2677, 0.9687, 0.9335], ["Sc", 0.4776, 0.2252, 0.8102], ["Sc", 0.8197, 0.9752, 0.6884], ["O", 0.982, 0.8819, 0.8484], ["Sc", 0.4274, 0.2741, 0.8773], ["O", 0.7642, 0.0741, 0.7209], ["Sc", 0.3746, 0.1051, 0.7413], ["O", 0.255, 0.4444, 0.7831], ["N", 0.8441, 0.1671, 0.6654], ["Nb", 0.6438, 0.184, 0.9392], ["N", 0.744, 0.5964, 0.7377], ["Nb", 0.7181, 0.5087, 0.7747], ["N", 0.1715, 0.349, 0.9571], ["O", 0.3917, 0.7584, 0.7156], ["Nb", 0.2841, 0.8612, 0.8071], ["O", 0.6621, 0.8266, 0.9622], ["O", 0.418, 0.0168, 0.7839], ["Nb", 0.4899, 0.6704, 0.6875], ["Nb", 0.1811, 0.6746, 0.6882], ["Nb", 0.0822, 0.1172, 0.7481], ["N", 0.4781, 0.9915, 0.9584], ["Sc", 0.1209, 0.0419, 0.8174], ["O", 0.9314, 0.3004, 0.7833], ["Sc", 0.212, 0.5615, 0.9353], ["O", 0.243, 0.1499, 0.775], ["O", 0.6394, 0.2971, 0.7754], ["N", 0.6495, 0.3355, 0.9603], ["O", 0.3421, 0.1901, 0.6607], ["N", 0.796, 0.1616, 0.9604], ["Nb", 0.3795, 0.4745, 0.8154], ["O", 0.9465, 0.0129, 0.781], ["Sc", 0.7815, 0.1145, 0.8758], ["Sc", 0.9995, 0.3358, 0.693], ["Sc", 0.7646, 0.2263, 0.7534], ["O", 0.6558, 0.8232, 0.6601], ["Sc", 0.122, 0.2941, 0.8694], ["O", 0.358, 0.6876, 0.965], ["Sc", 0.6631, 0.1701, 0.6875], ["O", 0.0465, 0.1612, 0.8333], ["O", 0.3105, 0.1511, 0.9619], ["O", 0.6837, 0.3464, 0.6625], ["Sc", 0.3139, 0.5989, 0.7503], ["O", 0.0919, 0.8455, 0.7952], ["N", 0.0157, 0.506, 0.9569], ["O", 0.6541, 0.7996, 0.7157], ["O", 0.7151, 0.9587, 0.8408], ["O", 0.4009, 0.6677, 0.9016], ["N", 0.7773, 0.2651, 0.9045], ["O", 0.172, 0.3311, 0.6652], ["O", 0.9475, 0.1224, 0.897], ["Sc", 0.5672, 0.7715, 0.8734], ["O", 0.0651, 0.2617, 0.7308], ["Sc", 0.997, 0.673, 0.9322], ["O", 0.5127, 0.0135, 0.6619], ["Sc", 0.058, 0.4764, 0.8083], ["O", 0.5299, 0.7395, 0.7689], ["N", 0.0348, 0.5207, 0.6647], ["Sc", 0.4638, 0.0293, 0.8659], ["O", 0.2128, 0.1276, 0.7144], ["O", 0.5833, 0.9583, 0.8945], ["N", 0.4932, 0.5048, 0.6645], ["O", 0.4849, 0.3094, 0.7163], ["O", 0.3416, 0.3058, 0.8369], ["Nb", 0.3653, 0.3337, 0.6907], ["Sc", 0.6784, 0.5898, 0.9267], ["O", 0.1036, 0.4422, 0.8969], ["Sc", 0.3383, 0.3285, 0.9373], ["N", 0.2231, 0.6883, 0.7831], ["Sc", 0.8691, 0.1281, 0.8102], ["O", 0.5024, 0.5031, 0.9618], ["O", 0.2196, 0.4842, 0.8404], ["O", 0.7711, 0.6938, 0.7957], ["O", 0.5456, 0.0924, 0.7279], ["N", 0.5891, 0.2485, 0.8496], ["O", 0.3742, 0.5012, 0.7155], ["Sc", 0.564, 0.8477, 0.8085], ["O", 0.9954, 0.9864, 0.663], ["Sc", 0.8078, 0.4035, 0.871], ["Sc", 0.5172, 0.8374, 0.9368], ["O", 0.2403, 0.2425, 0.8962], ["O", 0.8352, 0.6692, 0.9615], ["O", 0.4236, 0.1084, 0.9035]]}, "structure_after_r2scan": {"lattice_angstrom": [[9.228, 5.328, 0.0], [-9.228, 5.328, 0.0], [0.0, 0.0, 43.891]], "sites_fractional": [["Si", 0.0062, 0.5038, 0.6269], ["Si", 0.1694, 0.8333, 0.6235], ["Si", 0.9984, 0.9969, 0.6245], ["Si", 0.1674, 0.3311, 0.6262], ["Si", 0.3335, 0.6665, 0.6232], ["Si", 0.3348, 0.1673, 0.6225], ["Si", 0.5013, 0.4992, 0.624], ["Si", 0.6635, 0.8303, 0.6222], ["Si", 0.5022, 0.0013, 0.6251], ["Si", 0.6702, 0.3344, 0.6247], ["Si", 0.8362, 0.6682, 0.6254], ["Si", 0.8357, 0.167, 0.6263], ["C", 0.1681, 0.6673, 0.6098], ["C", 0.335, 0.0003, 0.6102], ["C", 0.1653, 0.1652, 0.6104], ["C", 0.3332, 0.498, 0.6104], ["C", 0.4994, 0.8338, 0.6094], ["C", 0.5032, 0.3342, 0.6098], ["C", 0.6683, 0.6654, 0.61], ["C", 0.8329, 0.9988, 0.6104], ["C", 0.6693, 0.1676, 0.6105], ["C", 0.8372, 0.5017, 0.6112], ["C", 0.0021, 0.8333, 0.6102], ["C", 0.0029, 0.3346, 0.6117], ["Si", 0.1664, 0.6662, 0.567], ["Si", 0.3336, 0.9998, 0.567], ["Si", 0.1657, 0.1664, 0.5672], ["Si", 0.3328, 0.4992, 0.5672], ["Si", 0.4996, 0.8336, 0.5667], ["Si", 0.501, 0.3339, 0.5669], ["Si", 0.667, 0.6659, 0.567], ["Si", 0.8332, 0.0002, 0.5672], ["Si", 0.6674, 0.1669, 0.5675], ["Si", 0.8344, 0.5002, 0.5677], ["Si", 0.0002, 0.8331, 0.5671], ["Si", 0.0004, 0.3337, 0.568], ["C", 0.1667, 0.5, 0.5528], ["C", 0.3333, 0.8333, 0.5528], ["C", 0.1667, 1.0, 0.5528], ["C", 0.3333, 0.3333, 0.5528], ["C", 0.5, 0.6667, 0.5528], ["C", 0.5, 0.1667, 0.5528], ["C", 0.6667, 0.5, 0.5528], ["C", 0.8333, 0.8333, 0.5528], ["C", 0.6667, 1.0, 0.5528], ["C", 0.8333, 0.3333, 0.5528], ["C", 0.0, 0.6667, 0.5528], ["C", 0.0, 0.1667, 0.5528], ["Si", 0.1667, 0.5, 0.5096], ["Si", 0.3333, 0.8333, 0.5096], ["Si", 0.1667, 1.0, 0.5096], ["Si", 0.3333, 0.3333, 0.5096], ["Si", 0.5, 0.6667, 0.5096], ["Si", 0.5, 0.1667, 0.5096], ["Si", 0.6667, 0.5, 0.5096], ["Si", 0.8333, 0.8333, 0.5096], ["Si", 0.6667, 1.0, 0.5096], ["Si", 0.8333, 0.3333, 0.5096], ["Si", 0.0, 0.6667, 0.5096], ["Si", 0.0, 0.1667, 0.5096], ["C", 0.1667, 0.6667, 0.4953], ["C", 0.3333, 0.0, 0.4953], ["C", 0.1667, 0.1667, 0.4953], ["C", 0.3333, 0.5, 0.4953], ["C", 0.5, 0.8333, 0.4953], ["C", 0.5, 0.3333, 0.4953], ["C", 0.6667, 0.6667, 0.4953], ["C", 0.8333, 0.0, 0.4953], ["C", 0.6667, 0.1667, 0.4953], ["C", 0.8333, 0.5, 0.4953], ["C", 0.0, 0.8333, 0.4953], ["C", 0.0, 0.3333, 0.4953], ["Si", 0.1667, 0.6667, 0.4523], ["Si", 0.3333, 0.0, 0.4523], ["Si", 0.1667, 0.1667, 0.4523], ["Si", 0.3333, 0.5, 0.4523], ["Si", 0.5, 0.8333, 0.4523], ["Si", 0.5, 0.3333, 0.4523], ["Si", 0.6667, 0.6667, 0.4523], ["Si", 0.8333, 0.0, 0.4523], ["Si", 0.6667, 0.1667, 0.4523], ["Si", 0.8333, 0.5, 0.4523], ["Si", 0.0, 0.8333, 0.4523], ["Si", 0.0, 0.3333, 0.4523], ["C", 1.0, 0.5, 0.438], ["C", 0.1667, 0.8333, 0.438], ["C", 0.0, 0.0, 0.438], ["C", 0.1667, 0.3333, 0.438], ["C", 0.3333, 0.6667, 0.438], ["C", 0.3333, 0.1667, 0.438], ["C", 0.5, 0.5, 0.438], ["C", 0.6667, 0.8333, 0.438], ["C", 0.5, 1.0, 0.438], ["C", 0.6667, 0.3333, 0.438], ["C", 0.8333, 0.6667, 0.438], ["C", 0.8333, 0.1667, 0.438], ["Si", 1.0, 0.5, 0.3949], ["Si", 0.1667, 0.8333, 0.3949], ["Si", 0.0, 0.0, 0.3949], ["Si", 0.1667, 0.3333, 0.3949], ["Si", 0.3333, 0.6667, 0.3949], ["Si", 0.3333, 0.1667, 0.3949], ["Si", 0.5, 0.5, 0.3949], ["Si", 0.6667, 0.8333, 0.3949], ["Si", 0.5, 1.0, 0.3949], ["Si", 0.6667, 0.3333, 0.3949], ["Si", 0.8333, 0.6667, 0.3949], ["Si", 0.8333, 0.1667, 0.3949], ["C", 0.1667, 0.6667, 0.3805], ["C", 0.3333, 0.0, 0.3805], ["C", 0.1667, 0.1667, 0.3805], ["C", 0.3333, 0.5, 0.3805], ["C", 0.5, 0.8333, 0.3805], ["C", 0.5, 0.3333, 0.3805], ["C", 0.6667, 0.6667, 0.3805], ["C", 0.8333, 0.0, 0.3805], ["C", 0.6667, 0.1667, 0.3805], ["C", 0.8333, 0.5, 0.3805], ["C", 0.0, 0.8333, 0.3805], ["C", 0.0, 0.3333, 0.3805], ["H", 0.1667, 0.6667, 0.3562], ["H", 0.3333, 0.0, 0.3562], ["H", 0.1667, 0.1667, 0.3562], ["H", 0.3333, 0.5, 0.3562], ["H", 0.5, 0.8333, 0.3562], ["H", 0.5, 0.3333, 0.3562], ["H", 0.6667, 0.6667, 0.3562], ["H", 0.8333, 0.0, 0.3562], ["H", 0.6667, 0.1667, 0.3562], ["H", 0.8333, 0.5, 0.3562], ["H", 0.0, 0.8333, 0.3562], ["H", 0.0, 0.3333, 0.3562], ["Si", 1.0, 0.4996, 0.9966], ["Si", 0.1648, 0.8294, 0.0015], ["Si", 0.998, 0.9997, 0.0076], ["Si", 0.1635, 0.3372, 0.997], ["Si", 0.3352, 0.67, 0.0018], ["Si", 0.3301, 0.1634, 0.9995], ["Si", 0.4984, 0.501, 0.9992], ["Si", 0.6631, 0.8304, 0.9989], ["Si", 0.4945, 0.9978, 0.998], ["Si", 0.6635, 0.3359, 0.9991], ["Si", 0.8292, 0.664, 0.9989], ["Si", 0.8286, 0.1684, 0.0001], ["C", 0.1651, 0.6646, 0.0148], ["C", 0.3304, 0.999, 0.0141], ["C", 0.1654, 0.1688, 0.0133], ["C", 0.3315, 0.4997, 0.0138], ["C", 0.5014, 0.8365, 0.0146], ["C", 0.495, 0.3324, 0.0137], ["C", 0.6653, 0.6662, 0.0138], ["C", 0.8302, 0.9992, 0.0137], ["C", 0.6612, 0.166, 0.0141], ["C", 0.8335, 0.5009, 0.0133], ["C", 0.9966, 0.8313, 0.0144], ["C", 0.998, 0.3332, 0.0134], ["Si", 0.1662, 0.6655, 0.0573], ["Si", 0.3341, 0.0001, 0.0571], ["Si", 0.167, 0.168, 0.0577], ["Si", 0.3326, 0.4996, 0.0568], ["Si", 0.5004, 0.8342, 0.0572], ["Si", 0.4994, 0.333, 0.0568], ["Si", 0.6657, 0.6658, 0.0569], ["Si", 0.8322, 0.9997, 0.0579], ["Si", 0.6653, 0.1668, 0.0569], ["Si", 0.8333, 0.4996, 0.0564], ["Si", 0.999, 0.8321, 0.0581], ["Si", 1.0, 0.3344, 0.0565], ["C", 0.1667, 0.5, 0.0716], ["C", 0.3333, 0.8333, 0.0716], ["C", 0.1667, 1.0, 0.0716], ["C", 0.3333, 0.3333, 0.0716], ["C", 0.5, 0.6667, 0.0716], ["C", 0.5, 0.1667, 0.0716], ["C", 0.6667, 0.5, 0.0716], ["C", 0.8333, 0.8333, 0.0716], ["C", 0.6667, 1.0, 0.0716], ["C", 0.8333, 0.3333, 0.0716], ["C", 0.0, 0.6667, 0.0716], ["C", 0.0, 0.1667, 0.0716], ["Si", 0.1667, 0.5, 0.1147], ["Si", 0.3333, 0.8333, 0.1147], ["Si", 0.1667, 1.0, 0.1147], ["Si", 0.3333, 0.3333, 0.1147], ["Si", 0.5, 0.6667, 0.1147], ["Si", 0.5, 0.1667, 0.1147], ["Si", 0.6667, 0.5, 0.1147], ["Si", 0.8333, 0.8333, 0.1147], ["Si", 0.6667, 1.0, 0.1147], ["Si", 0.8333, 0.3333, 0.1147], ["Si", 0.0, 0.6667, 0.1147], ["Si", 0.0, 0.1667, 0.1147], ["C", 0.1667, 0.6667, 0.1291], ["C", 0.3333, 0.0, 0.1291], ["C", 0.1667, 0.1667, 0.1291], ["C", 0.3333, 0.5, 0.1291], ["C", 0.5, 0.8333, 0.1291], ["C", 0.5, 0.3333, 0.1291], ["C", 0.6667, 0.6667, 0.1291], ["C", 0.8333, 0.0, 0.1291], ["C", 0.6667, 0.1667, 0.1291], ["C", 0.8333, 0.5, 0.1291], ["C", 0.0, 0.8333, 0.1291], ["C", 0.0, 0.3333, 0.1291], ["Si", 0.1667, 0.6667, 0.1721], ["Si", 0.3333, 0.0, 0.1721], ["Si", 0.1667, 0.1667, 0.1721], ["Si", 0.3333, 0.5, 0.1721], ["Si", 0.5, 0.8333, 0.1721], ["Si", 0.5, 0.3333, 0.1721], ["Si", 0.6667, 0.6667, 0.1721], ["Si", 0.8333, 0.0, 0.1721], ["Si", 0.6667, 0.1667, 0.1721], ["Si", 0.8333, 0.5, 0.1721], ["Si", 0.0, 0.8333, 0.1721], ["Si", 0.0, 0.3333, 0.1721], ["C", 1.0, 0.5, 0.1863], ["C", 0.1667, 0.8333, 0.1863], ["C", 0.0, 0.0, 0.1863], ["C", 0.1667, 0.3333, 0.1863], ["C", 0.3333, 0.6667, 0.1863], ["C", 0.3333, 0.1667, 0.1863], ["C", 0.5, 0.5, 0.1863], ["C", 0.6667, 0.8333, 0.1863], ["C", 0.5, 1.0, 0.1863], ["C", 0.6667, 0.3333, 0.1863], ["C", 0.8333, 0.6667, 0.1863], ["C", 0.8333, 0.1667, 0.1863], ["Si", 1.0, 0.5, 0.2295], ["Si", 0.1667, 0.8333, 0.2295], ["Si", 0.0, 0.0, 0.2295], ["Si", 0.1667, 0.3333, 0.2295], ["Si", 0.3333, 0.6667, 0.2295], ["Si", 0.3333, 0.1667, 0.2295], ["Si", 0.5, 0.5, 0.2295], ["Si", 0.6667, 0.8333, 0.2295], ["Si", 0.5, 1.0, 0.2295], ["Si", 0.6667, 0.3333, 0.2295], ["Si", 0.8333, 0.6667, 0.2295], ["Si", 0.8333, 0.1667, 0.2295], ["C", 0.1667, 0.6667, 0.2438], ["C", 0.3333, 0.0, 0.2438], ["C", 0.1667, 0.1667, 0.2438], ["C", 0.3333, 0.5, 0.2438], ["C", 0.5, 0.8333, 0.2438], ["C", 0.5, 0.3333, 0.2438], ["C", 0.6667, 0.6667, 0.2438], ["C", 0.8333, 0.0, 0.2438], ["C", 0.6667, 0.1667, 0.2438], ["C", 0.8333, 0.5, 0.2438], ["C", 0.0, 0.8333, 0.2438], ["C", 0.0, 0.3333, 0.2438], ["H", 0.1667, 0.6667, 0.2682], ["H", 0.3333, 0.0, 0.2682], ["H", 0.1667, 0.1667, 0.2682], ["H", 0.3333, 0.5, 0.2682], ["H", 0.5, 0.8333, 0.2682], ["H", 0.5, 0.3333, 0.2682], ["H", 0.6667, 0.6667, 0.2682], ["H", 0.8333, 0.0, 0.2682], ["H", 0.6667, 0.1667, 0.2682], ["H", 0.8333, 0.5, 0.2682], ["H", 0.0, 0.8333, 0.2682], ["H", 0.0, 0.3333, 0.2682], ["Sc", 0.7482, 0.7765, 0.7546], ["O", 0.8435, 0.675, 0.6627], ["O", 0.8303, 0.556, 0.9016], ["O", 0.1719, 0.8296, 0.6617], ["O", 0.3187, 0.0165, 0.8266], ["Sc", 0.0504, 0.8739, 0.6921], ["Sc", 0.9338, 0.9016, 0.8874], ["O", 0.1536, 0.8214, 0.9649], ["O", 0.1815, 0.711, 0.909], ["O", 0.9003, 0.5219, 0.7849], ["O", 0.5148, 0.4174, 0.9056], ["O", 0.8978, 0.2624, 0.8454], ["Sc", 0.2034, 0.6169, 0.8719], ["O", 0.0016, 0.5632, 0.845], ["O", 0.9243, 0.9165, 0.7244], ["Sc", 0.9715, 0.2618, 0.9303], ["Sc", 0.5537, 0.902, 0.7403], ["O", 0.5092, 0.6326, 0.8321], ["O", 0.7062, 0.9689, 0.7764], ["O", 0.5193, 0.4191, 0.7948], ["O", 0.7188, 0.7562, 0.8969], ["O", 0.8213, 0.3414, 0.7155], ["Sc", 0.9285, 0.6851, 0.8214], ["Sc", 0.0546, 0.6622, 0.7537], ["N", 0.3662, 0.7897, 0.8418], ["Sc", 0.809, 0.5116, 0.6925], ["O", 0.1241, 0.5408, 0.7241], ["O", 0.225, 0.8573, 0.7231], ["O", 0.059, 0.8876, 0.9164], ["N", 0.336, 0.6731, 0.6629], ["O", 0.9918, 0.6751, 0.7103], ["Sc", 0.262, 0.9723, 0.9336], ["Sc", 0.4856, 0.2178, 0.8107], ["Sc", 0.8099, 0.969, 0.6878], ["O", 0.9923, 0.8561, 0.8464], ["Sc", 0.4232, 0.2606, 0.8774], ["O", 0.7464, 0.0594, 0.7194], ["Sc", 0.3536, 0.0761, 0.7339], ["O", 0.2569, 0.4019, 0.7809], ["N", 0.8394, 0.1635, 0.6654], ["Nb", 0.6611, 0.1839, 0.9419], ["N", 0.7273, 0.5722, 0.7359], ["Nb", 0.7043, 0.485, 0.7726], ["N", 0.1683, 0.3422, 0.9576], ["O", 0.3827, 0.7368, 0.717], ["Nb", 0.2774, 0.8153, 0.8057], ["O", 0.6599, 0.8286, 0.962], ["O", 0.4415, 0.9162, 0.7817], ["Nb", 0.4838, 0.6599, 0.6873], ["Nb", 0.1941, 0.6898, 0.6918], ["Nb", 0.0766, 0.0951, 0.7453], ["N", 0.4841, 0.994, 0.9578], ["Sc", 0.1252, 0.0161, 0.8139], ["O", 0.9217, 0.2646, 0.7837], ["Sc", 0.2024, 0.5509, 0.9358], ["O", 0.2449, 0.1124, 0.7698], ["O", 0.6375, 0.2729, 0.7765], ["N", 0.6561, 0.3364, 0.9603], ["O", 0.3402, 0.184, 0.6596], ["N", 0.8106, 0.1602, 0.9615], ["Nb", 0.3702, 0.4506, 0.8149], ["O", 0.9643, 0.9948, 0.7815], ["Sc", 0.7726, 0.0965, 0.8749], ["Sc", 0.002, 0.3403, 0.6917], ["Sc", 0.7645, 0.2079, 0.7522], ["O", 0.6474, 0.8153, 0.6599], ["Sc", 0.1117, 0.2709, 0.8677], ["O", 0.3521, 0.6842, 0.9647], ["Sc", 0.6572, 0.16, 0.6877], ["O", 0.0421, 0.1224, 0.8345], ["O", 0.3124, 0.1532, 0.9616], ["O", 0.6773, 0.3386, 0.6624], ["Sc", 0.3008, 0.5651, 0.7508], ["O", 0.0904, 0.8123, 0.7924], ["N", 0.0161, 0.5067, 0.9578], ["O", 0.6415, 0.7848, 0.7156], ["O", 0.7015, 0.9409, 0.8397], ["O", 0.3945, 0.6507, 0.9022], ["N", 0.7774, 0.2482, 0.905], ["O", 0.1717, 0.3249, 0.6644], ["O", 0.9391, 0.1005, 0.896], ["Sc", 0.5562, 0.7515, 0.8728], ["O", 0.0563, 0.2397, 0.7288], ["Sc", 0.9958, 0.6678, 0.9329], ["O", 0.5064, 0.0065, 0.6619], ["Sc", 0.0286, 0.4368, 0.8107], ["O", 0.5125, 0.6958, 0.7687], ["N", 0.0274, 0.5201, 0.6664], ["Sc", 0.4534, 0.005, 0.8638], ["O", 0.1885, 0.0878, 0.7107], ["O", 0.5732, 0.9418, 0.8931], ["N", 0.4916, 0.4976, 0.6641], ["O", 0.4581, 0.2846, 0.716], ["O", 0.3375, 0.2808, 0.836], ["Nb", 0.3545, 0.3241, 0.6884], ["Sc", 0.6777, 0.5785, 0.9268], ["O", 0.0977, 0.4208, 0.897], ["Sc", 0.3385, 0.3297, 0.937], ["N", 0.196, 0.6324, 0.7845], ["Sc", 0.8691, 0.0907, 0.8094], ["O", 0.5015, 0.5008, 0.9617], ["O", 0.2083, 0.4555, 0.839], ["O", 0.7664, 0.6723, 0.7939], ["O", 0.5391, 0.0805, 0.7293], ["N", 0.5898, 0.2354, 0.8509], ["O", 0.3622, 0.4845, 0.7138], ["Sc", 0.5541, 0.8209, 0.806], ["O", 0.9849, 0.9813, 0.6621], ["Sc", 0.8095, 0.394, 0.8726], ["Sc", 0.5103, 0.8288, 0.9363], ["O", 0.2382, 0.2383, 0.8967], ["O", 0.8338, 0.6684, 0.9616], ["O", 0.3869, 0.0737, 0.8975]]}, "definitions": "The barrier for holes is the channel's valence edge less the insulator's, and that for electrons is the insulator's conduction edge less the channel's. By our own rule, the glass's valence edge passes over one filled level for every 20 anions, which in oxides usually puts it 0.2 to 0.7 eV under the highest, and with nitrogen can put it further. Its conduction edge passes over up to as many empty levels that are spread over fewer than ten atoms.", "run_times": ["r²SCAN and HSE06 on the channel's crystal (8 atoms): 8 s on 16 vCPUs (Intel Xeon).", "melt, quench and vibrations of the glass with PET-MAD, 6 runs (102 atoms): 1,617 to 5,100 s each on 4 vCPUs (AMD EPYC).", "r²SCAN relaxation of the glass in the DFT code, 6 runs (102 atoms): 180 to 276 s each on 16 vCPUs (AMD EPYC, Intel Xeon).", "levels of the glass in the DFT code, once with HSE06 and twice with dielectric-dependent PBE0, 6 runs (102 atoms): 249 to 385 s each on 16 vCPUs (AMD EPYC, Intel Xeon).", "melt and quench of the insulator on the channel with PET-MAD, 10 runs (281 atoms): 1,028 to 2,969 s each on 16 vCPUs (AMD EPYC).", "r²SCAN relaxation of the stack in the DFT code, 10 runs (377 atoms): 143 to 460 s each on 16 vCPUs (AMD EPYC, Intel Xeon)."]}